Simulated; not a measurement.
{"formula": "Fe2Se3", "space_group": "C2/m", "property": "orbital make-up of the electronic states", "method": {"name": "r²SCAN, with Löwdin's projections of the states", "program": "our DFT code", "known_error": "In our tests on 61 crystals, our DFT code and VASP agreed within 0.05 eV on a centre and 1 point on a share nine times in ten, but another choice of orbitals often changes a share by 10 to 60% of itself, and typically moves a centre by 0.1 eV, or by 0.3 for an early metal's d and 0.7 for a metal's p."}, "notes": ["Our DFT code projects the states on free atoms' orbitals, made orthogonal by Löwdin's method, and our own script averages over energy, so counts and shares are approximate.", "A shell's centre is the mean energy of the middle 80% of its filled states, over all its element's atoms, and its marks are the means around their 10% and 90% points. Its count includes its share of the bonds, so a formally empty shell has one too.", "Energies are from the Fermi level, and states are counted down to −12 eV, or −17 for Se 4p. A shell may have gaps between its marks, so its centre is a mean and needn't be a level. Weight in a distant band can pull a mark far out, and the centre too.", "Densities of states are of both spins, and are converged to about 5%, except beside narrow peaks and in dips. Those at the Fermi level are averaged over about 0.1 eV, so beside a steep edge they take in its tail.", "The rest of the states lies in shells that aren't named, such as most elements' outer s, or in no orbital, as between the atoms. Most metals' empty p shells aren't projected on, so their neighbours' counts and shares take in part of that weight.", "These states are calculated without spin–orbit coupling, which would split Se 4p.", "The remaining notes are on the crystal's structure and ground state.", "Without a U, r²SCAN can turn an insulating sulfide or selenide with moments into a metal, as r²SCAN did GaV₄S₈ in our tests, though most such metals had no gap in HSE06 either.", "r²SCAN can give a metal moments that are too large, or that the real one lacks, and can choose the wrong order."], "values": {"filled_shells": {"Fe 3d": {"electrons_per_atom": 6.3, "centre_eV": -4.12, "lower_mark_eV": -5.5, "upper_mark_eV": -1.2}, "Se 4p": {"electrons_per_atom": 4.7, "centre_eV": -3.33, "lower_mark_eV": -5.8, "upper_mark_eV": -0.9}}, "states_at_the_fermi_level_per_eV_per_atom": 0.21, "mean_states_per_eV_per_atom_in_ranges_from_the_fermi_level": {"−1.5 to 0 eV": 0.59, "−0.3 to 0 eV": 0.37, "0 to 0.3 eV": 0.65, "0 to 1.5 eV": 0.95}, "shares_at_the_fermi_level_percent": {"Fe 3d": 55, "Se 4p": 41, "the rest": 5}, "states_at_the_fermi_level_per_eV_per_atom_of_its_element": {"Fe 3d": 0.29, "Se 4p": 0.14}}, "structure": {"cell": {"a": 13.252, "b": 3.621, "c": 8.485, "beta": 104.14}, "sites": [["Fe", "4i", 0.144, 0, 0.3184], ["Fe", "4i", 0.3403, 0, 0.1646], ["Se", "4i", 0.1383, 0, 0.0286], ["Se", "4i", 0.2058, 0, 0.6395], ["Se", "4i", 0.4809, 0, 0.681]], "relaxed_in": "r²SCAN", "starting_structure": "a calculated one from the Open Quantum Materials Database"}, "ground_state": {"method": "r²SCAN", "program": "our DFT code", "energy_above_hull_meV_per_atom": 97, "magnetic_order": "ferrimagnetic"}, "notes_on_the_results": {"notes": ["Within 1.5 eV of the Fermi level the density of states, per eV and atom and averaged over about 0.1 eV, is highest (1.69) at +0.70 eV. It stays above half of that from +0.18 to +0.97 eV. Within 1.5 eV of the Fermi level it is lowest (0.21) at the Fermi level.", "The remaining notes are on the crystal's structure and ground state.", "Its opposed Fe moments are equal, as in an antiferromagnet, and it counts as ferrimagnetic only because no symmetry relates their sites."]}, "run_times": {"this_property": ["Our DFT code, r²SCAN single point with density of states (10 atoms, 500 k-points, 2,888-point k-mesh for the density of states, spin-polarised): 2.1 min on 16 vCPUs (AMD EPYC)."]}}